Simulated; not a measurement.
{"formula": "Eu2Zn2As3", "space_group": "C2/m", "property": "magnetic ordering temperature, exchange couplings and magnons", "method": {"name": "r²SCAN+U (U = 5.4 eV on Eu) linear response, with a classical Monte Carlo", "program": "The DFT code and UppASD 6.0.2"}, "notes": ["These values belong to the calculated collinear order, which may well not be the real one, and another order would have others.", "The spins are turned slightly, with all the electrons free to relax, and the energy is mapped on E = −Σ J e·e over pairs of unit vectors, so a positive J favours parallel spins.", "The model leaves out anisotropy, which can hold a collinear order against a small gain.", "The Curie–Weiss temperature is much rougher than an ordering temperature, and can have the wrong sign where couplings compete.", "A coupling's neighbours are the number of such pairs that an atom of its first site has, on average.", "An element's sites are numbered as they come in the structure.", "The remaining notes are on the crystal's structure and ground state.", "r²SCAN can make the volume of a compound of divalent Eu 5% too small.", "r²SCAN can choose the wrong magnetic order in a metal."], "caution": "Some of these results are doubtful; see the notes after them.", "structure": {"cell": {"a": 15.82, "b": 4.223, "c": 11.816, "beta": 126.1}, "sites": [["Eu", "4i", 0.1037, 0, 0.4488], ["Eu", "4i", 0.233, 0, 0.836], ["Zn", "4i", 0.0901, 0, 0.1547], ["Zn", "4i", 0.4571, 0, 0.1845], ["As", "4i", 0.1122, 0, 0.961], ["As", "4i", 0.3458, 0, 0.6979], ["As", "4i", 0.4198, 0, 0.3704]], "relaxed_in": "r²SCAN", "starting_structure": "a measured one from the Crystallography Open Database"}, "values": {"curie_temperature_K": null, "mean_field_temperature_K": null, "curie_weiss_temperature_K": 15, "model_keeps_the_order": false, "magnon_bandwidth_meV": null, "mean_spins_with_what_they_induce_μB": {"Eu1": 7.0, "Eu2": 7.0}, "chief_couplings": [{"pair": "Eu1–Eu2", "distance_Å": 3.75, "neighbours": 1, "J_meV": 2.82}, {"pair": "Eu1–Eu2", "distance_Å": 4.31, "neighbours": 1, "J_meV": 0.43}, {"pair": "Eu1–Eu2", "distance_Å": 9.74, "neighbours": 2, "J_meV": -0.21}, {"pair": "Eu1–Eu1", "distance_Å": 4.11, "neighbours": 1, "J_meV": 0.7}, {"pair": "Eu1–Eu1", "distance_Å": 4.22, "neighbours": 2, "J_meV": 0.78}, {"pair": "Eu1–Eu1", "distance_Å": 5.89, "neighbours": 2, "J_meV": -0.8}, {"pair": "Eu2–Eu2", "distance_Å": 4.16, "neighbours": 2, "J_meV": 1.07}, {"pair": "Eu2–Eu2", "distance_Å": 4.22, "neighbours": 2, "J_meV": 0.47}, {"pair": "Eu2–Eu2", "distance_Å": 6.96, "neighbours": 1, "J_meV": 1.09}]}, "ground_state": {"method": "r²SCAN", "program": "dft", "energy_above_hull_meV_per_atom": 4, "magnetic_order": "ferromagnetic", "kind_of_order_is_decided_in_this_method": false}, "notes_on_the_results": {"notes": ["Europium's couplings are weak, so they can be sensitive to the PAW data, to the U, and to the orbitals on which that acts, which here are orthogonalised pseudo-atomic ones.", "In this calculation it is a metal.", "All of one atom's couplings add up to: Eu1 +3.26, Eu2 +4.50 meV. The model fades them out between 12 and 24 Å, and each sum is of the faded ones, though the chief couplings are given whole. Couplings that aren't listed change these sums markedly.", "Cooled in UppASD, the model ends in a spiral with a period of about 13 Å, 1.5 meV per spin below this order. That gain is 43.7% of the cooled state's energy. In that state the Eu1–Eu1 pairs at 5.89 Å that are parallel in this order have a mean cosine of −0.83, and the Eu1–Eu2 pairs at 6.03 Å that are parallel in this order have a mean cosine of −0.78.", "In a classical Monte Carlo (UppASD) the cooled state orders at 14 K, against 27 K in mean field. Since that state isn't the collinear order that was calculated, neither of its temperatures is given as a value. Couplings from small turns may not hold so far from the calculated order, so they suggest only that turning some spins would lower it.", "The response is on a k-mesh of 300 points, with a smearing of 0.1 eV. The DFT code warned that this smearing is too wide for a gap on that mesh, so the couplings may be far from those at 0 K.", "A metal's distant couplings converge slowly. In our test on 142 metals of up to 16 atoms, by the force theorem, a k-mesh 1.5 times as fine, with the couplings faded out by 36 Å, changed the mean-field temperature by a median 1%. It changed those stiffnesses and magnon speeds that we would give as values by a median 3%, and one in ten by over 14%, and it reversed the order's stability against small turns in 9 of the metals.", "The remaining notes are on the crystal's structure and ground state.", "The magnetic order is undecided, since the lowest states are too close to rank with confidence.", "r²SCAN puts europium's filled 4f states too high, which often closes a gap, and then makes its magnetic order unreliable. In that functional the crystal's electrons nearly fill whole bands, so the real one may well be a semiconductor."]}, "run_times": {"this_property": ["r²SCAN+U single point (14 atoms, 54 k-points, spin-polarised, light settings): 30 s on 4 vCPUs (AMD EPYC).", "r²SCAN+U single point with exchange couplings (14 atoms, 300 k-points, spin-polarised): 33 min on 16 vCPUs (Intel Xeon).", "UppASD, classical Heisenberg Monte Carlo temperature scan with the model's ground state (4 spins and 1,451 couplings per cell, supercells of some thousands of spins): 6.7 min on 2 vCPUs (AMD EPYC).", "Together these used 9.0 vCPU-hours."]}}